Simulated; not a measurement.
{"formula": "MgZn3S4", "space_group": "I-42m", "property": "point defect", "of": {"defect": "V on Mg's site"}, "method": {"name": "HSE06 supercell at one k-point, with the atoms held where r²SCAN left them after a search in PBEsol, and corrected for its size", "program": "VASP 6.6.1, with our DFT code for the band gap and the permittivities, and pydefect 0.10.1 for the correction", "known_error": "Twelve levels of V to Ni in five semiconductors, none an oxide or halide, lay 0.2 eV too near the valence band on average and up to 0.75."}, "notes": ["Charges from +3 to −3 were calculated, in a supercell of 48 atoms whose images lie 10.2 Å apart. There, at one mean-value k-point, away from Γ, VASP relaxed 38 defect structures with PBEsol, and then, with r²SCAN, the best at each charge that the defect held. A relaxation stops, often at its first step in the second functional, once it is predicted to gain under 4 meV more in the first or 8 meV in the second, and that gain is counted. One that runs out of steps may have up to 50 meV left. The size correction (after Kumagai and Oba) uses a static permittivity of 7.9 to 8.0 by axis.", "VASP then ran HSE06 on five of the defect's structures and on the perfect cell, with the atoms held. Those are the states that were stable in r²SCAN or might become so, with any other spin that lay lowest in PBEsol but that neither of the two could hold, and the hybrid hasn't tested any other charge. The valence-band top is the perfect cell's highest level, moved by r²SCAN's step from its k-point to the true top, and the gap of 3.6 eV is HSE06's by our DFT code.", "Where V has a partly filled d or f shell, its levels are less sure, since its structures and spins come from semilocal functionals, and a hybrid too can misplace such a shell.", "Only the nearest neighbours are listed, so longer bonds may be left out.", "The remaining notes are on the crystal's structure and ground state.", "The gap in r²SCAN is typically 20 to 30% too narrow, by our tests."], "caution": "Some of these results are doubtful; see the notes after them.", "structure": {"cell": {"a": 5.459, "c": 10.907}, "sites": [["Mg", "2a", 0, 0, 0], ["Zn", "2b", 0, 0, 0.5], ["Zn", "4d", 0, 0.5, 0.25], ["S", "8i", 0.2423, 0.2423, 0.3718]], "relaxed_in": "r²SCAN", "starting_structure": "a calculated one from the Alexandria database"}, "values": {"host_band_gap_eV": 3.62, "stable_charges": [1, 0], "transition_levels": [{"charges": "+1/0", "above_valence_band_eV": 1.93, "below_conduction_band_eV": 1.68}]}, "ground_state": {"method": "r²SCAN", "program": "our DFT code", "energy_above_hull_meV_per_atom": 17, "magnetic_order": "none"}, "notes_on_the_results": {"notes": ["As the Fermi level rises through the gap, the defect's charge goes from +1 to 0. (+1/0) lies 1.93 eV above the valence-band top and 1.68 eV below the conduction-band bottom. No negative state was found to be stable in the gap (though the crossing (0/−1) lies only 0.28 eV inside the conduction band).", "Counting from the valence-band top, the study from r²SCAN's energies, in the same gap, has (+2/+1) at 0.19 eV; (+1/0) at 2.12 eV.", "At a charge of +1, with two unpaired electrons and 92% of the atoms' spin on one V, it has 4 S at 2.35 Å, where Mg had 4 S at 2.43 Å. At a charge of 0, with three unpaired electrons and 95% of the atoms' spin on one V, it has 4 S at 2.44 Å, where Mg had 4 S at 2.43 Å.", "HSE06 often makes so wide a gap too narrow, by a few tenths of an eV or, in the widest, by over 2 eV, so levels may lie further from one edge or both than is given, and one just inside the true gap may be missed."]}, "run_times": {"this_property": ["Our DFT code, r²SCAN single point (8 atoms, 75 k-points): 7 s on 4 vCPUs (AMD EPYC).", "Our DFT code, HSE06 single point (8 atoms, 75 k-points): 20 s on 16 vCPUs (AMD EPYC).", "Our DFT code, r²SCAN single point with band energies (8 atoms, 147 k-points, bands at 4 k-points): 10 s on 4 vCPUs (AMD EPYC).", "Our DFT code, r²SCAN DFPT Γ-point phonons, permittivity and Born charges with their ground state (8 atoms, 5×5×5 k-mesh, further k-points of its own for the field's response): 21 s on 16 vCPUs (AMD EPYC).", "pydefect, finite-size charge corrections, 44 runs: 2 to 3 s each on 4 vCPUs, summing to 98 s.", "Its runs, timed or not, include those on the perfect crystal, and the semilocal search for the defect's structures."]}}